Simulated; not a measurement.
{"formula": "Ba2Sc2O5", "space_group": "Ima2", "property": "relaxed structure and formation energy", "method": {"name": "r²SCAN", "program": "dft", "known_error": "On oxides and halides in our tests, it missed measured formation enthalpies by 0.07 eV per atom and volumes by 1% on average. Its competing phases and elements may have used one too. Put on one zero, their energies agreed within 0.13 meV per atom in nine of ten, but about one magnetic run in fifty ended in another state."}, "notes": ["A learned potential took the relaxation's first steps, and DFT finished it. No distortion of lower symmetry was looked for, except any that an order of spins or orbitals brings, so the crystal may be unstable against one.", "The hull is built from a list of measured and predicted phases of these elements, in the same method. Most of those were relaxed by a learned potential and then loosely by DFT, which in a few left the potential's cell as it was.", "In our tests the cohesive energies of 22 transition metals missed by 0.4 eV per atom on average, and a compound carries its elements' errors in proportion.", "A label such as Sc1 counts that element's sites, in the structure's order.", "The formation energy is relative to bcc Ba, hcp Sc (ferromagnetic in r²SCAN, unlike the real metal; the moments lower that metal by about 40 meV per Sc atom) and O₂ molecules.", "The gap in r²SCAN is typically 20 to 30% too narrow, by our tests."], "structure": {"cell": {"a": 16.311, "b": 6.064, "c": 5.935}, "sites": [["Ba", "8c", 0.109, 0.0136, 0], ["Sc", "4a", 0, 0, 0.497], ["Sc", "4b", 0.25, 0.5676, 0.0267], ["O", "4b", 0.25, 0.6573, 0.3466], ["O", "8c", 0.0076, 0.7469, 0.2489], ["O", "8c", 0.1372, 0.0493, 0.4856]], "relaxed_in": "r²SCAN", "before_relaxation": {"source": "a calculated one from the Alexandria database", "space_group": "Ima2", "cell": {"a": 16.51, "b": 6.13, "c": 5.974}, "sites": [["Ba", "8c", 0.1096, 0.0152, 0], ["Sc", "4a", 0, 0, 0.4972], ["Sc", "4b", 0.25, 0.5692, 0.0287], ["O", "4b", 0.25, 0.6554, 0.3503], ["O", "8c", 0.0074, 0.7468, 0.2489], ["O", "8c", 0.1379, 0.0483, 0.4858]]}}, "values": {"formation_energy_eV_per_atom": -3.408, "energy_above_hull_meV_per_atom": 33, "cohesive_energy_eV_per_atom": 6.33, "band_gap_eV": 3.22, "gap_is_direct": true, "least_direct_gap_eV": 3.22, "density_g_per_cm3": 5.03, "volume_Å3_per_atom": 16.31, "magnetic_order": "none", "dimensions_of_bonding": 3, "is_polar": true, "nearest_neighbours_Å": {"Sc–O": 1.97, "Ba–O": 2.68}, "neighbours": {"Ba": "8 O at 2.68 to 3.09 Å [1 more O at 3.44 Å]", "Sc1": "6 O (2 at 2.12, 2 at 2.13 and 2 at 2.26 Å) [ScO₆ octahedron, angles 87 to 93°]", "Sc2": "4 O (1 at 1.97, 1 at 1.98 and 2 at 1.99 Å) [ScO₄, with angles of 102, 104, 107 and 136°]", "O1": "2 Sc at 1.97 and 1.98 Å (139° apart) and 2 Ba at 2.68 Å", "O2": "2 Sc at 2.12 and 2.13 Å (173° apart) and 4 Ba at 2.73 to 2.81 Å", "O3": "2 Sc at 1.99 and 2.26 Å (150° apart) and 3 Ba (1 at 2.69, 1 at 2.93 and 1 at 3.09 Å)"}, "shortest_distances_of_other_pairs_Å": {"Ba–Sc": 3.44, "Ba–Ba": 3.56, "Sc–Sc": 3.7}, "lowest_mixture_of_other_formulas": [{"formula": "Ba3Sc4O9", "space_group": "R-3", "share_of_atoms": 0.593, "formation_energy_eV_per_atom": -3.522, "structure_is_by_analogy": true}, {"formula": "Ba3Sc2O6", "space_group": "I4/mmm", "share_of_atoms": 0.407, "formation_energy_eV_per_atom": -3.325, "structure_is_from": "OQMD"}], "energy_above_that_mixture_meV_per_atom": 33}, "notes_on_the_results": {"notes": ["Through its 8 O, Ba shares faces with 3 Ba and 3 Sc, edges with 2 Sc, and corners with 9 Ba and 3 Sc. Through its 6 O, Sc1 shares faces with 6 Ba, edges with 2 Ba, and corners with 6 Sc (Sc–O–Sc 150 to 173°). Through its 4 O, Sc2 shares edges with 2 Ba, and corners with 6 Ba and 4 Sc (Sc–O–Sc 139 to 150°).", "Another structure of this formula, one from the Materials Project in space group Pbam, lies 15 meV per atom below the crystal. That structure has a formation energy of −3.423 eV per atom and 15.6 Å³ per atom, and is listed with 18 atoms in its primitive cell. On its own mesh of k-points, that structure's gap is 3.2 eV in r²SCAN.", "No moments survive from a start with parallel spins.", "The band gap is direct, at Γ."]}, "run_times": {"relaxation_and_ground_state": ["The learned potential PET-MAD, first guess at the structure, which DFT may not use (18 atoms): 10 s on 4 vCPUs (Intel Xeon).", "r²SCAN single point, 2 runs (18 atoms): 20 s (32 k-points, spin-polarised) and 30 s (144 k-points) on 4 vCPUs (AMD EPYC).", "r²SCAN relaxation (18 atoms, 32 k-points, 6 steps): 28 s on 4 vCPUs (AMD EPYC).", "r²SCAN single point with band energies (18 atoms, 32 k-points, bands at 60 k-points): 14 s on 16 vCPUs (AMD EPYC).", "r²SCAN single point with band energies (18 atoms, 32 k-points, bands at 4 k-points): 14 s on 4 vCPUs (AMD EPYC).", "Together these used 11 vCPU-minutes."]}}